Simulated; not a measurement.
{"formula": "MgZn7Se8", "space_group": "F-43m", "property": "point defect", "of": {"defect": "Zr on Mg's site"}, "method": {"name": "r²SCAN supercell at one k-point, searched from several starting structures in PBEsol, corrected for its size, and set against HSE06's band edges, with the energies of the states that are stable or nearly so from a larger supercell of 128 atoms", "program": "VASP 6.6.1, with our DFT code for the band edges and the permittivity, and pydefect 0.10.1 for the correction", "known_error": "Twenty-nine levels of Ti to Cu, nearly all in tetrahedral semiconductors, were 0.2 eV from measured ones on average, but both in gaps of over 3.5 eV were 0.8 too high; formation energies were 0.5 eV off for Schottky and Frenkel pairs, nearly all in halides, and a like calculation of neutral oxygen vacancies was 0.8 eV off; those tests had no larger supercell and no 4d or 5d guest."}, "notes": ["Charges from +2 to 0 were calculated, in a supercell of 64 atoms whose images lie 11.4 Å apart. There, at one mean-value k-point, away from Γ, VASP relaxed eleven defect structures with PBEsol, and then, with r²SCAN, the best at each charge that the defect held. A relaxation stops, often at its first step in the second functional, once it is predicted to gain under 4 meV more in the first or 8 meV in the second, and that gain is counted. One that runs out of steps may have up to 50 meV left. The size correction (after Kumagai and Oba) uses a static permittivity of 9.1.", "Each charge's spin was chosen at a k-point that splits degenerate levels, and in PBEsol unless another came close there, so a higher one may be the true one. Only the nearest neighbours are listed, so longer bonds may be left out. HSE06 often makes so wide a gap too narrow, by a few tenths of an eV or, in the widest, by over 2 eV, so levels may lie further from one edge or both than is given, and one just inside the true gap may be missed. The edges' error also passes into the formation energies of charged states, and of those with a shallow or localised carrier.", "The remaining notes are on the crystal's structure and ground state.", "The gap in r²SCAN is typically 20 to 30% too narrow, by our tests."], "caution": "Some of these results are doubtful; see the notes after them.", "structure": {"cell": {"a": 11.402}, "sites": [["Mg", "4a", 0, 0, 0], ["Zn", "4b", 0.5, 0.5, 0.5], ["Zn", "24g", 0, 0.25, 0.25], ["Se", "16e", 0.128, 0.128, 0.128], ["Se", "16e", 0.6251, 0.6251, 0.6251]], "relaxed_in": "r²SCAN", "starting_structure": "an ordered model of a disordered alloy, made by putting other elements into a structure from the Materials Project or the Crystallography Open Database and relaxing it with the learned potential PET-OMat"}, "values": {"host_band_gap_eV": 2.49, "stable_charges": [2, 1, 0], "further_charges_may_be_stable": true, "transition_levels": [{"charges": "+2/+1", "above_valence_band_eV": 1.49, "below_conduction_band_eV": 1.0}, {"charges": "+1/0", "above_valence_band_eV": 2.31, "below_conduction_band_eV": 0.18}], "formation_energy_with_fermi_level_at_valence_band_top_eV": {"+2": -1.33, "+1": 0.16, "0": 2.47}, "formation_energy_with_fermi_level_in_mid_gap_eV": 1.16, "growth_for_these_energies": {"favours_the_defect": "most", "chemical_potentials_from_elements_at_0_K_eV": {"Zr": -1.48, "Mg": -1.28}, "in_equilibrium_with": ["the phases into which the crystal would decompose, in its place", "solid MgSe from the Materials Project", "solid ZnSe from the Materials Project", "solid Zr₂Se₃ (structure by analogy)", "solid ZrZn₁₂ from Alexandria"]}, "unpaired_electrons": {"+2": 0, "+1": 1, "0": 2}, "capture_of_a_carrier": {"charge_before": 1, "captures": "hole", "zero_phonon_line_eV": 1.49, "relaxation_energy_eV": 0.27, "mean_phonon_energy_meV": 25, "huang_rhys_factor": 10.6, "classical_barrier_to_nonradiative_capture_eV": 1.4, "emission_peak_if_radiative_eV": 1.22, "emission_width_at_300_K_eV": 0.29}}, "ground_state": {"method": "r²SCAN", "program": "our DFT code", "energy_above_hull_meV_per_atom": 9, "magnetic_order": "none"}, "notes_on_the_results": {"notes": ["Aligned by the mean electrostatic potential, HSE06's valence-band top lies 0.33 eV below r²SCAN's, and its conduction-band bottom 0.20 eV above r²SCAN's, whose gap is 1.95 eV with the supercell's settings. Unless it is said below, a deep level stays put while those edges move, so its depth changes by that edge's shift.", "With r²SCAN, VASP also relaxed the states that are stable or nearly so in a larger supercell, of 128 atoms whose images lie 16.1 Å apart, and corrected them likewise. That changed their energies by +0.06 eV at +2, +0.01 eV at +1 and +0.01 eV at 0. The results include those changes, while the structures, the relaxation that follows a capture and any other state's energy are the first cell's. Counting from the valence-band top, the first cell alone gave (+2/+1) at 1.54 eV; (+1/0) at 2.31 eV.", "At a charge of +2, it has 4 Se at 2.55 Å, where Mg had 4 Se at 2.53 Å. At a charge of +1, with one unpaired electron and 85% of the atoms' spin on one Zr, it has 4 Se at 2.60 Å, where Mg had 4 Se at 2.53 Å. At a charge of 0, with two unpaired electrons and 83% of the atoms' spin on one Zr, it has 4 Se at 2.63 Å, where Mg had 4 Se at 2.53 Å.", "These energies put the crystal 9 meV per atom above its competing phases of other formulas, which is within the functional's error, so it is taken as level with them, which narrows the chemical potentials' range or fixes them.", "At a charge of +1 the defect can capture a hole from the valence-band top, which frees 1.49 eV. The atoms then move, by 1.9 amu^½ Å in mass-weighted distance, and give 0.27 eV to phonons, so the emission peaks at 1.22 eV. Of that relaxation, 0.09 eV is the correction for the cell's size, mostly for the ions' polarisation beyond it. The motion and its forces are only those within the cell. By the forces that set off that motion, the phonons' mean energy is 25 meV, and so the Huang–Rhys factor is 11. That makes the band 0.19 eV wide at half its height in the cold, and 0.29 eV at 300 K. The two states' parabolas cross 1.4 eV up, which is the classical barrier to capture without light. Any error in HSE06's gap passes into these energies. Stiff modes rule the phonons' mean energy, so the Huang–Rhys factor is a lower bound. This isn't the light of a transition within Zr's own d or f shells, which wasn't calculated. In our tests in GaN, this method's emission peaks were 0.15 to 0.9 eV too low.", "Where Zr has a partly filled d or f shell, its levels are less sure, since r²SCAN misplaces such a shell. No run was made at a negative charge, since the search stops where PBEsol shows no level of the defect's own for more electrons, so such a state isn't ruled out.", "With the Fermi level less than 0.66 eV above the valence-band top its energy is below zero, so it would form until it had pushed the Fermi level back.", "The functionals r²SCAN, HSE06 and DD-RSH-CAM agree that this defect can turn positive (a donor level), and that it is stable at a charge of +2, +1 and 0. A level counts here however deep it is, and needn't dope the crystal. Further charges may be stable in each. Of the levels that can be compared, (+1/0) differs most: r²SCAN, HSE06 and DD-RSH-CAM put it 93%, 95% and 84% of the way up their gaps, and differ by 11% of the gap. These results aren't independent: each hybrid starts from r²SCAN's structures and spins and tries no other charge, and r²SCAN takes HSE06's band edges.", "Across a series of dopants on Mg's site in this crystal, r²SCAN and HSE06 agree on the trend of the levels that both give as values. Among 6 dopants, 12 pairs of those levels have the same charges and lie at least 5% of the gap apart in some functional, and both put 12 of these pairs in the same order. That leaves out any level that one of them doesn't settle, on which they may agree less. On whether a dopant can turn positive, negative, both or neither anywhere in the gap, they agree for 6 of the 6 whose stable charges both give. DD-RSH-CAM has too few of those levels to be compared."]}, "run_times": {"this_property": ["Our DFT code, r²SCAN single point (16 atoms, 3×3×3 k-mesh): 11 s on 4 vCPUs (AMD EPYC).", "Our DFT code, HSE06 single point with band energies (16 atoms, 3×3×3 k-mesh, bands at 1 k-point): 47 s on 16 vCPUs (AMD EPYC).", "Our DFT code, r²SCAN single point with band energies (16 atoms, 4×4×4 k-mesh, bands at 4 k-points): 15 s on 4 vCPUs (AMD EPYC).", "Our DFT code, r²SCAN DFPT Γ-point phonons, permittivity and Born charges with their ground state (16 atoms, 4×4×4 k-mesh, further k-points of its own for the field's response): 81 s on 16 vCPUs (AMD EPYC).", "pydefect, finite-size charge corrections, 11 runs: 1 to 3 s each on 4 vCPUs (AMD EPYC), summing to 25 s.", "Its runs, timed or not, include those on the perfect crystal, and any on an element, but not those behind its hull of competing phases."]}}